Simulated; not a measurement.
{"formula": "MnTiVSe4", "space_group": "Cm", "property": "lattice thermal conductivity", "of": {"temperature_K": 300}, "method": {"name": "the phonons' Boltzmann equation with three-phonon, four-phonon and isotope scattering but none by spins, and wave-like tunnelling between branches, on forces from r²SCAN", "program": "The DFT code, phono3py 4.13 and FourPhonon 1.3, with our own scripts for the force constants", "known_error": "In our test of r²SCAN near 300 K on 44 crystals that are bonded in three dimensions, it lay typically 13% above single crystals' measured values and 50% above polycrystals', and one in ten was off by a factor of 2. None of those was a metal or a magnet, or held hydrogen."}, "notes": ["The crystal is taken as perfectly ordered, and any mixing of its elements on one kind of site, as in a solid solution, would usually lower the conductivity, and greatly if their masses differ widely.", "The conductivity is a mean over directions, for the perfect lattice as it is at 0 K, whether or not that survives to this temperature.", "The force constants were fitted to the forces in 100 randomly displaced supercells, without the long-range forces of Born charges, for which the crystal's gap in r²SCAN is too narrow.", "The strongest bonds set the cubic forces' share, which says little of a loosely held atom.", "The carriers' medians are weighted by the heat that each mode carries, and that of the free path needn't be the product of the other two. These medians follow whichever modes still carry the heat, so more scattering can raise them.", "Branches are counted from the lowest at each wavevector.", "The phonons' mesh has 1,530 wavevectors, and a listed mode's share of the heat is that of all its equivalent wavevectors together. The modes nearest Γ also stand for the longer waves that the mesh misses, so their shares, and those of the lowest frequencies, depend on the mesh.", "Tunnelling between branches is in the conductivity, and is left out of the shares of the heat and of the medians.", "An element's sites are numbered in the order in which the structure lists them.", "The heat capacity and the diffusivity too are the vibrations' alone.", "Wavevectors q are in the reciprocal axes of the conventional cell.", "The remaining notes are on the crystal's structure and ground state.", "r²SCAN can choose the wrong magnetic order, or give one to a crystal that really has none."], "caution": "The crystal's structure or ground state is in some doubt; see the notes after the results.", "structure": {"cell": {"a": 13.708, "b": 3.642, "c": 6.355, "beta": 116}, "sites": [["Mn", "2a", 0, 0, 0], ["Ti", "2a", 0.259, 0, 0.294], ["V", "2a", 0.7516, 0, 0.7144], ["Se", "2a", 0.1247, 0, 0.4533], ["Se", "2a", 0.3674, 0, 0.0229], ["Se", "2a", 0.6435, 0, 0.9753], ["Se", "2a", 0.8863, 0, 0.5362]], "relaxed_in": "r²SCAN", "starting_structure": "a calculated one from the Open Quantum Materials Database"}, "values": {"conductivity_W_per_m_K": 3.0, "conductivity_by_axis_W_per_m_K": {"a": 2.2, "b": 4.0, "c": 2.9}, "principal_conductivities_W_per_m_K": [2.0, 2.9, 4.0], "isotopically_pure_conductivity_W_per_m_K": 3.0, "conductivity_in_100_nm_grains_W_per_m_K": 2.2, "conductivity_by_axis_within_one_100_nm_grain_W_per_m_K": {"a": 1.6, "b": 3.1, "c": 2.1}, "frequency_below_which_heat_is_carried_in_100_nm_grains_cm-1": {"50%": 63, "90%": 140}, "percent_of_heat_by_the_lowest_three_branches_in_100_nm_grains": 74, "lattice_thermal_diffusivity_mm2_per_s": 1.6, "isochoric_heat_capacity_MJ_per_m3_K": 1.92, "heat_carriers": {"median_free_path_nm": 20, "median_speed_km_per_s": 2.4, "median_lifetime_ps": 7.8, "percent_of_heat_capacity_that_carries_half_the_heat": 1.3}, "frequency_below_which_heat_is_carried_cm-1": {"50%": 54, "90%": 124}, "percent_of_heat_by_frequency_cm-1": {"0 to 20": 8, "20 to 40": 28, "40 to 60": 22, "60 to 80": 17, "80 to 100": 8, "100 to 120": 6, "120 to 140": 3, "140 to 160": 2, "160 to 180": 1, "over 180": 4}, "percent_of_heat_by_branch": {"1": 23, "2": 29, "3": 29, "4": 3, "5": 4, "6": 2, "7 to 21": 11}, "modes_that_carry_the_most_heat": [{"branch": 3, "at": "q = (0, 1/17, 0)", "equivalent_wavevectors": 2, "frequency_cm-1": 25, "speed_km_per_s": 4.6, "lifetime_ps": 63, "percent_of_heat": 3.1}, {"branch": 3, "at": "q = (1/5, 0, 0)", "equivalent_wavevectors": 2, "frequency_cm-1": 22, "speed_km_per_s": 4.1, "lifetime_ps": 62, "percent_of_heat": 2.3}, {"branch": 3, "at": "q = (0, 1/17, 1/9)", "equivalent_wavevectors": 4, "frequency_cm-1": 39, "speed_km_per_s": 4.5, "lifetime_ps": 21, "percent_of_heat": 1.8}, {"branch": 1, "at": "q = (1/5, 1/17, 0)", "equivalent_wavevectors": 4, "frequency_cm-1": 18, "speed_km_per_s": 2.5, "lifetime_ps": 63, "percent_of_heat": 1.5}, {"branch": 3, "at": "q = (1/5, 1/17, −1/9)", "equivalent_wavevectors": 4, "frequency_cm-1": 37, "speed_km_per_s": 4.3, "lifetime_ps": 19, "percent_of_heat": 1.5}, {"branch": 2, "at": "q = (0, 1/17, 0)", "equivalent_wavevectors": 2, "frequency_cm-1": 15, "speed_km_per_s": 2.8, "lifetime_ps": 74, "percent_of_heat": 1.4}, {"branch": 3, "at": "q = (1/5, 0, −1/9)", "equivalent_wavevectors": 2, "frequency_cm-1": 29, "speed_km_per_s": 4.5, "lifetime_ps": 26, "percent_of_heat": 1.3}, {"branch": 2, "at": "q = (1/5, 1/17, −1/9)", "equivalent_wavevectors": 4, "frequency_cm-1": 23, "speed_km_per_s": 2.8, "lifetime_ps": 37, "percent_of_heat": 1.2}], "heat_capacity_weighted_anharmonic_linewidth_percent_of_frequency": 1.7, "cubic_forces_at_classical_thermal_displacements_percent_of_harmonic": 18, "four_phonon_percent_of_heat_carrying_phonons_scattering": 6, "tunnelling_percent_of_conductivity": 5}, "ground_state": {"method": "r²SCAN", "program": "dft", "energy_above_hull_meV_per_atom": 0, "magnetic_order": "antiferromagnetic"}, "notes_on_the_results": {"notes": ["The direction of the lowest principal value lies 2° from the normal to b and c.", "The forces are those of the antiferromagnetic state that was calculated, at 0 K. Its spins then have less symmetry than the crystal, so the fit averages the force constants over their domains, and misses the harmonic forces by 1.7%. Heat that the spins carry is left out, and so is their scattering of phonons. That scattering would lower the lattice's part, above all where the spins are disordered. In our test at 300 K, MnF₂, MnO and MnTe, and NiO and Fe₂O₃ with a U, came out at 0.7 to 1.4 times their measured conductivities, but Cr₂O₃ at 3.4 times.", "The conductivity would be 7% higher without four-phonon scattering, and 1% lower in the relaxation-time approximation.", "Our own correction for the longest sound waves, which phono3py's mesh samples poorly, gives 10% of the conductivity.", "The grains' walls are taken to scatter every phonon. The conductivity in grains includes 0.14 W/(m K) of tunnelling, which was calculated again with the walls' scattering added to the modes' widths. The values by axis within one grain include tunnelling.", "Tunnelling isn't calculated again for the mean values without four-phonon scattering and with one isotope of each element, but is held at 0.14 W/(m K).", "By the fitted force constants, the lowest optical mode at Γ is 92 cm⁻¹, moving the atoms mostly along b, with 48% of its kinetic energy on Se (33% on Se4 and 12% on Se2), 25% on Mn and 23% on Ti; and the lowest mode of the waves that double the cell, at the zone-boundary point q = (1, 0, 0), is 46 cm⁻¹, moving the atoms mostly along b, with 69% of its kinetic energy on Se (22% on Se4 and 21% on Se1), 14% on V and 14% on Ti. A mode can be low because its atoms are heavy, so these shares needn't show which atom is held most loosely.", "A separate calculation of its harmonic spectrum, by frozen waves, found no imaginary mode at its own wavevectors.", "The remaining notes are on the crystal's structure and ground state.", "In its magnetic order, a distortion shifts atoms by up to 0.01 Å, which is averaged out in the structure that is given.", "Calculated moments can open a gap as narrow as this crystal's in one that is really a metal, as r²SCAN's do in TaSe₂, though a real gap may also be wider."]}, "run_times": {"this_property": ["Drawing of randomly displaced supercells: 2 s on 4 vCPUs (AMD EPYC).", "r²SCAN single point, 104 runs (spin-polarised): from 59 s (42 atoms, 24 k-points) to 5.8 min (70 atoms, 36 k-points) on 16 vCPUs, summing to 3.7 h.", "phono3py and FourPhonon, phonon Boltzmann transport with three-phonon scattering and randomly sampled four-phonon processes, after a fit of force constants to given forces (7 atoms, 1,530 three-phonon q-points): 5.3 min on 16 vCPUs (AMD EPYC).", "Together these used 61 vCPU-hours."]}}